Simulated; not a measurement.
{"formula": "SrFeSn(PO4)3", "space_group": "R-3", "property": "relaxed structure and formation energy", "method": {"name": "r²SCAN+U (U = 2.5 eV on Fe)", "program": "dft", "known_error": "On oxides and halides with a U in our tests, it missed measured formation enthalpies by 0.03 eV per atom and volumes by 1% on average. Its competing phases and elements may have used one too. Put on one zero, their energies agreed within 0.13 meV per atom in nine of ten, but about one magnetic run in fifty ended in another state."}, "notes": ["DFT took every step of the relaxation. No distortion of lower symmetry was looked for, except any that an order of spins or orbitals brings, so the crystal may be unstable against one.", "The values with spin–orbit coupling rest on a further run, with no atom moved and the spins started along c. All the others leave it out.", "The hull is built from a list of measured and predicted phases of these elements, in the same method. Most of those were relaxed by a learned potential and then loosely by DFT, which in a few left the potential's cell as it was.", "The energies of the metals with a U, and of O₂, F₂ and Cl₂, each have a shift that is fitted to measured formation enthalpies.", "A label such as Sr1 counts that element's sites, in the structure's order.", "Our list of phases has no other structure of this formula, so none was compared.", "In our tests on oxides, the gap in r²SCAN with a U missed measured ones by 0.5 eV on average, and was about as often too wide as too narrow.", "r²SCAN+U can choose the wrong magnetic order, or give one to a crystal that really has none."], "caution": "Some of these results are doubtful; see the notes after them.", "values": {"formation_energy_eV_per_atom": -2.511, "energy_above_hull_meV_per_atom": 6, "band_gap_eV": 3.14, "gap_is_direct": true, "least_direct_gap_eV": 3.14, "density_g_per_cm3": 3.84, "volume_Å3_per_atom": 13.14, "magnetic_order": "antiferromagnetic", "kind_of_order_is_decided_in_this_method": true, "net_moment_μB_per_formula_unit": 0.0, "formation_energy_with_spin_orbit_eV_per_atom": -2.509, "band_gap_with_spin_orbit_eV": 3.12, "dimensions_of_bonding": 3, "is_polar": false, "nearest_neighbours_Å": {"P–O": 1.52, "Fe–O": 1.98, "Sn–O": 2.0, "Sr–O": 2.55}, "neighbours": {"Sr1": "12 O (6 at 2.63 and 6 at 3.48 Å) and 2 Fe at 3.47 Å [6 more O at 3.97 Å]", "Sr2": "12 O (6 at 2.55 and 6 at 3.37 Å)", "Fe": "6 O (3 at 1.98 and 3 at 2.04 Å) [FeO₆ octahedron, angles 82 to 93°]", "Sn": "6 O (3 at 2.00 and 3 at 2.06 Å) [SnO₆ octahedron, angles 80 to 97°]", "P": "4 O at 1.52 to 1.56 Å", "O1": "1 P at 1.54 Å, 1 Sn at 2.00 Å (P–O–Sn 148°) and 1 Sr at 3.48 Å", "O2": "1 P at 1.56 Å, 1 Sn at 2.06 Å (P–O–Sn 139°) and 1 Sr at 2.55 Å", "O3": "1 P at 1.52 Å, 1 Fe at 1.98 Å (P–O–Fe 143°) and 1 Sr at 3.37 Å", "O4": "1 P at 1.53 Å, 1 Fe at 2.04 Å (P–O–Fe 141°) and 1 Sr at 2.63 Å"}, "shortest_distances_of_other_pairs_Å": {"Sr–Sn": 3.4, "Sr–P": 3.56}, "lowest_mixture_of_other_formulas": [{"formula": "SrSn(PO4)2", "space_group": "C2/c", "share_of_atoms": 0.333, "formation_energy_eV_per_atom": -2.678, "structure_is_from": "the Materials Project"}, {"formula": "SrFe3O(PO4)3", "space_group": "P2_1/m", "share_of_atoms": 0.278, "formation_energy_eV_per_atom": -2.405, "structure_is_from": "the Materials Project"}, {"formula": "SrSn4(PO4)6", "space_group": "R-3", "share_of_atoms": 0.243, "formation_energy_eV_per_atom": -2.44, "structure_is_by_analogy": true}, {"formula": "SrFe2(P2O7)2", "space_group": "P-1", "share_of_atoms": 0.146, "formation_energy_eV_per_atom": -2.492, "structure_is_from": "the Materials Project"}], "energy_above_that_mixture_meV_per_atom": 6, "lower_form_from_a_second_start": {"space_group": "R-3", "cell": {"a": 8.403, "c": 22.995}, "sites": [["Sr", "3a", 0, 0, 0], ["Sr", "3b", 0, 0, 0.5], ["Fe", "6c", 0, 0, 0.1485], ["Sn", "6c", 0, 0, 0.3482], ["P", "18f", 0.0034, 0.2943, 0.751], ["O", "18f", 0.0694, 0.2309, 0.6975], ["O", "18f", -0.0692, 0.7907, 0.5927], ["O", "18f", 0.0117, 0.8089, 0.1936], ["O", "18f", -0.0282, 0.8048, 0.9106]]}}, "measured": ["Measured: volume 12.94 Å³/atom (diffraction)."], "structure": {"cell": {"a": 8.45, "c": 22.947}, "sites": [["Sr", "3a", 0, 0, 0], ["Sr", "3b", 0, 0, 0.5], ["Fe", "6c", 0, 0, 0.1513], ["Sn", "6c", 0, 0, 0.3516], ["P", "18f", 0.0024, 0.292, 0.7513], ["O", "18f", 0.0134, 0.2108, 0.6924], ["O", "18f", 0.0203, 0.829, 0.5885], ["O", "18f", 0.062, 0.8417, 0.1981], ["O", "18f", 0.0618, 0.8566, 0.9071]], "relaxed_in": "r²SCAN+U (U = 2.5 eV on Fe)", "before_relaxation": {"source": "a calculated one from the Open Quantum Materials Database", "space_group": "R-3", "cell": {"a": 8.286, "c": 22.959}, "sites": [["Sr", "3a", 0, 0, 0], ["Sr", "3b", 0, 0, 0.5], ["Fe", "6c", 0, 0, 0.1516], ["Sn", "6c", 0, 0, 0.3528], ["P", "18f", 0.0041, 0.293, 0.7517], ["O", "18f", 0.0073, 0.2133, 0.6911], ["O", "18f", 0.042, 0.8374, 0.5869], ["O", "18f", 0.0751, 0.8498, 0.199], ["O", "18f", 0.082, 0.87, 0.906]]}}, "notes_on_the_results": {"notes": ["The lowest orders that were compared lie within 1 meV per magnetic atom of each other, so in this method the crystal would order only below about 10 K, if at all, unless other pairs of spins couple more strongly.", "Through its 12 O, Sr1 shares faces with 2 Fe, edges with 6 P, and corners with 6 Sn. Through its 12 O, Sr2 shares faces with 2 Sn, edges with 6 P, and corners with 6 Fe. Through its 6 O, Fe shares a face with 1 Sr, and corners with 3 Sr and 6 P. Through its 6 O, Sn shares a face with 1 Sr, and corners with 3 Sr and 6 P. Through its 4 O, P shares edges with 2 Sr, and corners with 2 Fe and 2 Sn.", "Started from a learned potential's guess instead, DFT relaxes the crystal into another form, with space group R-3 and 13.02 Å³ per atom, which is 3 meV per atom lower. That form is antiferromagnetic, with moments of up to 4.07 μB within atomic spheres.", "Neighbours in that form: Sr1 has 12 O (6 at 2.57 and 6 at 3.27 Å). Sr2 has 6 O at 2.64 Å. Fe has 6 O (3 at 1.96 and 3 at 2.05 Å) [FeO₆ octahedron, angles 81 to 98°]. Sn has 6 O (3 at 2.02 and 3 at 2.06 Å) [SnO₆ octahedron, angles 81 to 95°]. P has 4 O at 1.51 to 1.56 Å. O1 has 1 P at 1.55 Å, 1 Sn at 2.02 Å (P–O–Sn 140°) and 1 Sr at 3.27 Å. O2 has 1 P at 1.56 Å, 1 Sn at 2.06 Å (P–O–Sn 140°) and 1 Sr at 2.64 Å. O3 has 1 P at 1.51 Å and 1 Fe at 1.96 Å (P–O–Fe 153°). O4 has 1 P at 1.52 Å, 1 Fe at 2.05 Å (P–O–Fe 136°) and 1 Sr at 2.57 Å. The shortest Sr–Fe distance is 3.41 Å, Sr–Sn 3.49 Å and Sr–P 3.54 Å.", "The other values and the later notes are of the crystal, and not of that form.", "The formation energy is relative to fcc Sr (ferromagnetic in r²SCAN, unlike the real metal; the moments lower that metal by about 8 meV per Sr atom), Fe's fitted energy, grey Sn, black P (measured enthalpies usually start from red P or else from white P, which lies higher) and O₂'s fitted energy.", "The relaxed crystal is itself among the listed phases, one from the Materials Project, and the Materials Project or the COD lists a sample in its space group.", "Occupations of the d shells' natural orbitals, out of 1 for each spin, with U = 2.5 eV on Fe: Fe, majority 1.00, 0.99 × 4 and minority 0.22 × 2, 0.08 × 3.", "The band gap is direct, at the zone-boundary point k = (0, 0.5, 1). The valence bands are as high at a point near k = (0.2, 0.33, 1.07), to within 0.01 eV. The conduction bands are as low at the zone-boundary point k = (0, 0, 1.5), to within 0.01 eV. Here k is in the reciprocal axes of the conventional cell."]}, "run_times": {"relaxation_and_ground_state": ["The learned potential PET-OMat, first guess at the structure, which DFT may not use (36 atoms): 21 s on 4 vCPUs (AMD EPYC).", "r²SCAN+U single point, 22 runs (spin-polarised): from 12 s (36 atoms, 25 k-points) to 82 s (36 atoms, 98 k-points) on 16 vCPUs (AMD EPYC), summing to 8.9 min.", "r²SCAN+U single point, 4 runs (36 atoms, 16 k-points, spin-polarised, light settings): 18 to 25 s each on 4 vCPUs (AMD EPYC), summing to 84 s.", "r²SCAN+U relaxation, 3 runs (36 atoms, spin-polarised): from 17 s (16 k-points, 6 steps) to 27 s (25 k-points, 7 steps) on 16 vCPUs (AMD EPYC), summing to 68 s.", "r²SCAN+U single point, 2 runs (36 atoms, 16 k-points, light settings): 17 to 24 s each on 4 vCPUs (AMD EPYC).", "r²SCAN+U single point with band energies, 4 runs (36 atoms, spin-polarised): from 25 s (16 k-points, bands at 10 k-points) to 90 s (98 k-points, bands at 44 k-points) on 16 vCPUs (AMD EPYC), summing to 4.2 min.", "r²SCAN+U+SOC single point with band energies (36 atoms, 16 k-points, bands at 10 k-points): 3.4 min on 16 vCPUs (AMD EPYC).", "Together these used 4.9 vCPU-hours."]}}